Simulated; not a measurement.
{"series": "Knocking atoms off α-quartz SiO₂(0001) with 9.7 geminal silanols per nm², along the normal", "what_changes": "the kicked atoms", "about": "These values are gathered from the members' own records, and the series may have further members that aren't given here. A pair of members is compared in the methods that have both. The methods disagree on it if two put it in opposite orders, each by more than any stated margin, and it's otherwise too close to tell if one is within that margin. Signs are counted likewise. A percentage is null where the mean size is within the margin. Agreement between methods doesn't show that they're right.", "quantities": [{"quantity": "the least kick that takes it off, in eV", "methods_and_checks": ["Molecular dynamics in r²SCAN in VASP, on few k-points, with each threshold found to within 3%. Where surfaces are compared, each has one site, chosen for its few bonds to the host, and beside a foreign atom if any is. It needn't be the easiest site. A group's atoms all get the same velocity, and the threshold for a recoil of just one of them could be quite different. A sample was searched again in other functionals. Three thresholds in r²SCAN were checked against electron-beam damage. A threshold's largest part is the energy to free an atom, which was checked by 24 elements' cohesive energies, without zero-point or spin–orbit terms. In r²SCAN those are a mean of 0.36 eV (6%) off, and the differences between elements 0.51 eV (25%), of which 94% have the right sign. The three thresholds meet the marks that were set beforehand, and those differences miss theirs, of 20%. Neither check has a surface of this sort, so it's unchecked."], "members": [{"member": "H from atom 132, with 1 bond to O", "note": "After a weaker kick it comes back while moving fast sideways, and might then bounce off.", "r²SCAN": 7.28}, {"member": "O from atom 77, with 2 bonds to Si", "r²SCAN": 12.6}, {"member": "OH from atom 119, with 1 bond to Si", "r²SCAN": 7.83}, {"member": "Si from atom 84, with 4 bonds to O", "note": "Si(OH)₂ leaves. Its own record lists doubts.", "r²SCAN": 18.2}, {"member": "Si(OH)₂ from atom 84, with 2 bonds to O", "note": "SiO(OH)₂ leaves. Its own record lists doubts.", "r²SCAN": 16.6}]}, {"quantity": "the frozen removal energy, in eV", "methods_and_checks": ["In VASP, on few k-points. The energy to take the kicked atoms far away with every atom frozen, theirs and the slab's, as single points on the r²SCAN structure. The slab and the free atoms are each neutral, and each the lowest that a few starting spins led to. The other methods start from r²SCAN's electronic states, and only rVV10 has long-range dispersion. Nothing relaxes, so it's more than a desorption energy. It can't be measured."], "members": [{"member": "H from atom 132, with 1 bond to O", "r²SCAN": 5.71, "r²SCAN+rVV10": 5.74, "PBEsol": 5.95, "RPBE": 5.44, "HSE06": 5.75}, {"member": "O from atom 77, with 2 bonds to Si", "r²SCAN": 9.58, "r²SCAN+rVV10": 9.65, "PBEsol": 9.73, "RPBE": 8.79, "HSE06": 9.33}, {"member": "OH from atom 119, with 1 bond to Si", "r²SCAN": 6.36, "r²SCAN+rVV10": 6.45, "PBEsol": 6.7, "RPBE": 5.85, "HSE06": 6.3}, {"member": "Si from atom 84, with 4 bonds to O", "note": "Its own record lists doubts.", "r²SCAN": 20.74, "r²SCAN+rVV10": 20.89, "PBEsol": 21.14, "RPBE": 19.24, "HSE06": 20.71}, {"member": "Si(OH)₂ from atom 84, with 2 bonds to O", "note": "Its own record lists doubts.", "r²SCAN": 11.96, "r²SCAN+rVV10": 12.28, "PBEsol": 11.95, "RPBE": 10.3, "HSE06": 11.65}], "agreement": {"margin": 0.1, "all methods": {"on_each_member's_sign": {"agree": 5, "disagree": 0}, "on_each_pair's_order": {"agree": 10, "disagree": 0}}, "r²SCAN+rVV10 against r²SCAN": {"on_each_member's_sign": {"agree": 5, "disagree": 0}, "on_each_pair's_order": {"agree": 10, "disagree": 0}, "mean_difference": 0.132, "mean_absolute_difference_as_percent_of_the_mean_size": 1.2, "mean_absolute_difference_in_changes_between_members_as_percent_of_their_mean_size": 1.9}, "PBEsol against r²SCAN": {"on_each_member's_sign": {"agree": 5, "disagree": 0}, "on_each_pair's_order": {"agree": 10, "disagree": 0}, "mean_difference": 0.224, "mean_absolute_difference_as_percent_of_the_mean_size": 2.1, "mean_absolute_difference_in_changes_between_members_as_percent_of_their_mean_size": 2.8}, "RPBE against r²SCAN": {"on_each_member's_sign": {"agree": 5, "disagree": 0}, "on_each_pair's_order": {"agree": 10, "disagree": 0}, "mean_difference": -0.946, "mean_absolute_difference_as_percent_of_the_mean_size": 8.7, "mean_absolute_difference_in_changes_between_members_as_percent_of_their_mean_size": 10.6}, "HSE06 against r²SCAN": {"on_each_member's_sign": {"agree": 5, "disagree": 0}, "on_each_pair's_order": {"agree": 10, "disagree": 0}, "mean_difference": -0.122, "mean_absolute_difference_as_percent_of_the_mean_size": 1.3, "mean_absolute_difference_in_changes_between_members_as_percent_of_their_mean_size": 2.6}}}]}